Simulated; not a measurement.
{"formula": "MoFe2Ni9", "space_group": "P4/mmm", "property": "magnetic moments under pressure", "method": {"name": "r²SCAN, from cells of slightly less and more volume with the shape and atoms relaxed, at 0 K", "program": "dft", "known_error": "In our tests of r²SCAN on three strongly magnetic metals, the net moment's fall with pressure was within 12% of the measured one in two of them, but three times too small in YFe₂, and in 29 crystals whose d ln m/d ln V was 1 or more, another meta-GGA found no magnetic order in half, and typically differed by a factor of two in the rest."}, "notes": ["The remaining notes are on the crystal's structure and ground state.", "r²SCAN puts the magnetic metals Cr, Fe and Co too low in energy beside many of their compounds, so one that has been made can seem unstable, most of all where that element is among its competing phases.", "r²SCAN can give a metal moments that are too large, or that the real one lacks, and can choose the wrong order."], "caution": "The crystal's structure or ground state is in some doubt; see the notes after the results.", "values": {"log_moment_slope_with_log_volume": 0.61, "hydrostatic_bulk_modulus_GPa": 223}, "structure": {"cell": {"a": 3.542, "c": 10.626}, "sites": [["Mo", "1a", 0, 0, 0], ["Fe", "2g", 0, 0, 0.3386], ["Ni", "1c", 0.5, 0.5, 0], ["Ni", "2e", 0, 0.5, 0.5], ["Ni", "2h", 0.5, 0.5, 0.3352], ["Ni", "4i", 0, 0.5, 0.1703]], "relaxed_in": "r²SCAN", "starting_structure": "a calculated one from the Alexandria database"}, "ground_state": {"method": "r²SCAN", "program": "dft", "energy_above_hull_meV_per_atom": 45, "magnetic_order": "ferromagnetic", "kind_of_order_is_decided_in_this_method": false}, "notes_on_the_results": {"notes": ["With 2% less and more volume (steps of 0.02 in ln V), and the shape and atoms relaxed, in the same magnetic order, the pressure changes by +4.69 and −4.25 GPa, which is a bulk modulus of 223 GPa. Each 1% of volume changes a by 0.33% and c by 0.34%.", "The integral of the spin density's size, which is 1.06 μB per atom, changes by −1.17% when squeezed and by +1.26% when stretched, so d ln m/d ln V is 0.61. The net moment changes by −0.094 and +0.104 μB per formula unit.", "The remaining notes are on the crystal's structure and ground state.", "The magnetic order is undecided, since the lowest states are too close to rank with confidence."]}, "run_times": {"this_property": ["r²SCAN relaxation in a fixed cell, 5 runs (12 atoms, 726 k-points, spin-polarised): from 36 s to 63 s (both of those: 3 steps) on 16 vCPUs (Intel Xeon), summing to 3.9 min."]}}